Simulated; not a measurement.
{"formula": "Hf2In4Ga", "space_group": "P4/mbm", "property": "electric field gradients and quadrupole couplings", "method": {"name": "r²SCAN", "program": "dft", "known_error": "In our tests on 74 crystals, 83 quadrupole couplings of various elements lay typically 10% from the measured ones, and within 25% four times in five, though small ones can be far off."}, "notes": ["The gradients are for atoms at rest. Vzz is the tensor's principal value of largest size. A coupling is the size of eQVzz/h, for the isotope's tabulated quadrupole moment Q (Stone, IAEA, INDC(NDS)-0833, 2021).", "Spin–orbit coupling is left out, which can move the gradients at and beside Hf and In. In our tests it moved some heavy elements' by next to nothing, and Bi's in Bi₂Se₃ by over half."], "caution": "Some of these results are doubtful; see the notes after them.", "values": {"sites": {"Hf": {"Vzz_1e21_V_per_m2": -16.5, "asymmetry": 0.5, "isotope": "177Hf", "quadrupole_coupling_size_MHz": 1345, "highest_NQR_line_MHz": 281}, "In": {"Vzz_1e21_V_per_m2": 17.5, "asymmetry": 0.85, "isotope": "115In", "quadrupole_coupling_size_MHz": 327, "highest_NQR_line_MHz": 51.2}, "Ga": {"Vzz_1e21_V_per_m2": -10.3, "asymmetry": 0.86, "Vzz_axis": "at right angles to c", "isotope": "69Ga", "quadrupole_coupling_size_MHz": 42.5, "highest_NQR_line_MHz": 23.7}}}, "structure": {"cell": {"a": 10.124, "c": 3.035}, "sites": [["Hf", "4g", 0.1694, 0.6694, 0], ["In", "8j", 0.0674, 0.2103, 0.5], ["Ga", "2c", 0, 0.5, 0.5]], "relaxed_in": "r²SCAN", "starting_structure": "a calculated one, made by putting other elements into a structure from the Materials Project or the Crystallography Open Database and relaxing it with the learned potential PET-OMat"}, "ground_state": {"method": "r²SCAN", "program": "dft", "energy_above_hull_meV_per_atom": 13, "magnetic_order": "none"}, "notes_on_the_results": {"notes": ["By Löwdin's projections, Ga's p orbital along the axis of Vzz holds 0.89 electrons, and the two across it 0.64 each on average. These counts move charge from anions to cations, so they compare only between sites with like neighbours, and to about 0.03 electron. In our tests such counts followed large changes of a gradient, but not always those of about 10%.", "At Hf and In, a coarser mesh of k-points may change the gradient by up to a quarter, or by 0.04 × 10²¹ V/m² where it is small.", "Where the asymmetry is near 1, Vzz's sign and axis say little."]}, "run_times": {"this_property": ["r²SCAN single point with electric field gradients (14 atoms, 600 k-points): 22 s on 16 vCPUs (Intel Xeon).", "r²SCAN single point with electric field gradients (14 atoms, 288 k-points): 54 s on 4 vCPUs (Intel Xeon).", "r²SCAN single point (14 atoms, 288 k-points): 1.8 min on 4 vCPUs (Intel Xeon).", "Together these used 17 vCPU-minutes."]}}